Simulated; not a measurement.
{"material": "TiRh3", "structure_type": "space group Pm-3m", "space_group": "Pm-3m (221)", "method": "Plane-wave PAW DFT, on a perfect, fully ordered crystal. r²SCAN, PBEsol and RPBE each relaxed it at 0 K within its space group, and searched its primitive cell for a lower electronic or magnetic state. Each keeps its own lattice. The main method is r²SCAN, whose lattice and moments any further method takes, with no such search. Spin–orbit coupling is left out unless it's named. Each film or square line is a flawless single crystal at 295 K, with the bulk's bands, and with walls that are assumed to scatter every electron diffusely. Grain boundaries, liners, surface states and confinement are left out, so the narrowest widths only show that model's limit. It's solved in the relaxation-time approximation, in which each state takes the transport time of the nearest patch of the Fermi surface in the bulk's full Boltzmann solution for scattering by phonons. A mean is over 192 evenly spread orientations, as for long grains in series.", "lab_check": "This model passed its lab check on elemental metals' films. With diffuse faces the main method differed from 16 measured rises in resistivity of thin single-crystal films, of 6 elemental metals and nearly all from one laboratory, by 39% on average (12 too low), where our limit for passing is 50%, and gave about half of the one magnet's. It differed from 12 less certain values by a factor of 1.5 on average. An earlier study of this model missed a stricter limit on more films. Lines are unchecked. No compound has a firm check.", "conventional_cell_by_method": {"r²SCAN": {"a_A": 3.8211}, "PBEsol": {"a_A": 3.8}, "RPBE": {"a_A": 3.8737}}, "primitive_cell_in_r²SCAN": {"vectors_A": [[3.8211, 0.0, 0.0], [0.0, 3.8211, 0.0], [0.0, 0.0, 3.8211]], "fractional_sites": [["Ti", 0.0, 0.0, 0.0], ["Rh", 0.0, 0.5, 0.5], ["Rh", 0.5, 0.0, 0.5], ["Rh", 0.5, 0.5, 0.0]]}, "largest_difference_from_a_fuller_solution_on_the_Cartesian_axes_at_5_to_20_nm_percent": {"r²SCAN": 0.5, "PBEsol": 0.4, "RPBE": 0.4, "r²SCAN with spin–orbit coupling": 0.4}, "widths_nm": [2, 3, 4, 5, 7, 10, 15, 20, 30, 50], "mean_resistivity_uohm_cm": {"r²SCAN": {"bulk": 11.9, "film": [29.0, 23.8, 21.1, 19.3, 17.3, 15.6, 14.4, 13.7, 13.1, 12.6], "line": [47.9, 36.2, 30.2, 26.6, 22.4, 19.2, 16.7, 15.5, 14.2, 13.3]}, "PBEsol": {"bulk": 11.2, "film": [27.5, 22.6, 19.9, 18.3, 16.3, 14.8, 13.5, 12.9, 12.3, 11.8], "line": [45.7, 34.5, 28.7, 25.3, 21.2, 18.2, 15.8, 14.6, 13.4, 12.5]}, "RPBE": {"bulk": 13.8, "film": [31.2, 25.9, 23.0, 21.2, 19.1, 17.5, 16.2, 15.6, 14.9, 14.5], "line": [50.0, 38.2, 32.2, 28.5, 24.3, 21.1, 18.5, 17.3, 16.1, 15.1]}, "r²SCAN with spin–orbit coupling": {"bulk": 12.3, "film": [29.5, 24.3, 21.5, 19.7, 17.6, 16.0, 14.7, 14.1, 13.5, 13.0], "line": [48.4, 36.7, 30.7, 27.0, 22.8, 19.6, 17.1, 15.8, 14.6, 13.6]}}, "least_and_most_of_the_orientations_tried_in_r²SCAN_uohm_cm": {"film": {"5 nm": [18.5, 19.7], "10 nm": [15.3, 15.8], "20 nm": [13.6, 13.8]}, "line": {"5 nm": [25.4, 27.0], "10 nm": [18.7, 19.4], "20 nm": [15.3, 15.5]}}, "by_top_face_in_r²SCAN_uohm_cm": {"(001), with the current along [100]": {"film": {"5 nm": 19.0, "10 nm": 15.5, "20 nm": 13.7}, "line": {"5 nm": 25.5, "10 nm": 18.8, "20 nm": 15.3}}, "(001), with the current at right angles to [100]": {"film": {"5 nm": 19.0, "10 nm": 15.5, "20 nm": 13.7}, "line": {"5 nm": 25.5, "10 nm": 18.8, "20 nm": 15.3}}, "(110), with the current along [001]": {"film": {"5 nm": 18.5, "10 nm": 15.3, "20 nm": 13.6}, "line": {"5 nm": 25.4, "10 nm": 18.7, "20 nm": 15.3}}, "(110), with the current at right angles to [001]": {"film": {"5 nm": 19.0, "10 nm": 15.6, "20 nm": 13.7}, "line": {"5 nm": 26.8, "10 nm": 19.2, "20 nm": 15.4}}, "(111), with the current along [10-1]": {"film": {"5 nm": 19.7, "10 nm": 15.8, "20 nm": 13.8}, "line": {"5 nm": 27.0, "10 nm": 19.4, "20 nm": 15.5}}, "(111), with the current at right angles to [10-1]": {"film": {"5 nm": 19.7, "10 nm": 15.8, "20 nm": 13.8}, "line": {"5 nm": 26.5, "10 nm": 19.2, "20 nm": 15.4}}}, "mean_resistivity_of_a_10_nm_line": {"range_across_methods_as_percent_of_their_mean": 15.0, "over_copper's_in_the_same_functional": {"r²SCAN": 2.36, "PBEsol": 2.26, "RPBE": 2.43, "r²SCAN with spin–orbit coupling": 2.41}}, "mean_resistivity_of_a_5_nm_line": {"range_across_methods_as_percent_of_their_mean": 12.0, "over_copper's_in_the_same_functional": {"r²SCAN": 1.83, "PBEsol": 1.76, "RPBE": 1.85, "r²SCAN with spin–orbit coupling": 1.86}}, "run_times": ["r²SCAN relaxation of the crystal, with a search for lower electronic states, in the DFT code (4 atoms): 21 s on 32 vCPUs (Intel Xeon).", "PBEsol relaxation of the crystal, with a search for lower electronic states, in the DFT code (4 atoms): 13 s on 32 vCPUs (AMD EPYC).", "RPBE relaxation of the crystal, with a search for lower electronic states, in the DFT code (4 atoms): 17 s on 32 vCPUs (Intel Xeon).", "r²SCAN phonons and phonon-limited resistivity, in the DFT code (4 atoms): 232 s on 32 vCPUs (AMD EPYC).", "PBEsol phonons and phonon-limited resistivity, in the DFT code (4 atoms): 371 s on 32 vCPUs (AMD EPYC 9755).", "RPBE phonons and phonon-limited resistivity, in the DFT code (4 atoms): 472 s on 32 vCPUs (Intel Xeon).", "r²SCAN with spin–orbit coupling phonons and phonon-limited resistivity, in the DFT code (4 atoms): 861 s on 32 vCPUs (AMD EPYC)."]}